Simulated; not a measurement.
{"step": "Zn(C2H5)* + H* → Zn* + C2H6*", "face": "Ru(0001)", "about": "Part of a network of reactions for the thermal atomic layer deposition of Ru on itself. The slab was cut from the crystal at rev-vdW-DF2's lattice (a = 2.711, c = 4.276 Å), and is 6.4 Å thick, with its lowest 50% of atoms held. In rev-vdW-DF2's tests of this slab with Cl, CO and an adatom, a finer k-mesh than the energies' moved an energy of adsorption by up to 0.01 eV (0.5%), a wider cell (where the site was the same) by 0.01 eV (0.6%), and more held layers by 0.07 eV (3.3%), where the percentages are of those energies' mean size.", "method": "Plane-wave PAW DFT in our DFT code. rev-vdW-DF2 made the structures and vibrations, from starts that learned potentials proposed, and r²SCAN+rVV10, optB88-vdW and RPBE are single points on those structures. optB88-vdW is close kin to rev-vdW-DF2, so their agreement shows little, and RPBE has no dispersion, so it binds large fragments too weakly. A star marks what is adsorbed. Each fragment is alone in its cell on a clean face, where a film that grows is crowded and rough. Energies are electronic, with no zero-point energy unless they say so. The slab is Ru64, with its lowest 32 atoms held, in a cell of 1.02 nm² by 25 Å, with a dipole correction. Its k-mesh is 2×2 shifted for structures and 3×3 shifted for energies, which are extrapolated from a Gaussian smearing of 0.2 eV. Each energy had a search for lower electronic states. rev-vdW-DF2's also tested for a magnet, and the other methods have spin only where it found one. Wavenumbers are with the slab held still, so by the reduced mass the stretch of a bond to one of its atoms is too low, by up to about half where that atom is much the lighter. Reactants and products are each at their lowest found, and apart, from runs that aren't among those timed here. Atoms count as bonded within 1.22 times the sum of their covalent radii plus 0.1 Å, and hollows of different stacking aren't told apart.", "search": "The learned potential PET-MAD began 18 scans and 40 guesses with the bonds half made, and refined the lowest, which it also tried at 24 other places. Another learned potential climbed from 32 copies of the lowest tops. DFT tried 3 of the lowest paths, and a lower one may exist. Moves between sites and conformers are taken to be faster than the step. One calculator jumped between all these structures, which is the likely cause of any warning on its trajectory's energy.", "known_errors": ["Against 15 barriers of small molecules on Ru, Rh, Ir and NiAl, derived from measurements (three are those of functionals that match molecular beams, one of them RPBE), the mean absolute error was 0.41 eV (46% of the mean size) in rev-vdW-DF2, 0.50 (55%) in r²SCAN+rVV10, 0.35 (39%) in optB88-vdW and 0.16 (18%) in RPBE. On average rev-vdW-DF2 put the 7 from the gas 0.56 eV (77%) too low, the 5 splittings on the surface 0.29 eV (31%) too low and the 3 recombinations 0.28 eV (22%) too high. In rev-vdW-DF2, 29 differences between them of over 0.2 eV (0.87 on average) were 58% off, and 86% had the right sign. So rev-vdW-DF2 missed our pass mark (0.2 eV and 25%, with differences under 50% off and 85% right in sign). RPBE met it. Trends between faces are barely tested. No measured case had a halogen, a precursor or a large ligand, or was on Mo or a silicide.", "In all 26 whole reactions that were checked against tabulated enthalpies (of metal halides, carbonyls and RuO₄), all four methods put the way from the gaseous precursor to the film too far uphill, by a mean 1.6 to 1.9 eV a molecule (47% to 57% of the mean size). Their spread doesn't show this error, and how it's shared among the steps is unknown.", "A random 162 steps were searched again on PET-MAD alone, about three times as hard and from another seed. In rev-vdW-DF2 its top was over 0.1 eV lower (about 14% of a typical barrier) in 24, and that much higher in 11. Only 10 of the lower ones were converged saddles that lead to the products, and those were at most 0.5 eV lower.", "As a test of the program alone, VASP made r²SCAN+rVV10 single points on the same structures for 1099 steps of smaller fragments without spin. Its barriers differed from our DFT code's by a mean 0.004 eV (0.6% of their mean size), and by at most 0.03."], "outcome": "The top is a saddle that was converged on DFT's forces, with a negative curvature along its mode. DFT relaxations from its two sides gave the structures before and after it. Those could stop at 0.05 eV/Å, so either may be a shelf and no true minimum.", "top_above_the_reactants_eV": {"rev-vdW-DF2": 1.32, "r²SCAN+rVV10": 1.35, "optB88-vdW": 1.35, "RPBE": 1.58, "range": "0.26 eV, 19% of their mean size (0.03 eV without RPBE)"}, "reaction_energy_eV": {"rev-vdW-DF2": -0.11, "r²SCAN+rVV10": -0.02, "optB88-vdW": -0.17, "RPBE": 0.08, "range": "0.25 eV, of values near zero (0.15 eV without RPBE)", "signs": "differ, but only by RPBE's"}, "rates": {"about": "By transition-state theory, at kT/h over the highest in free energy of the top and the two sides, with no tunnelling, diffusion or count of equivalent paths. Where two fragments meet, a constant is per site, and is to be multiplied by both coverages. The adsorbate's atoms vibrate harmonically on a rigid slab, with imaginary modes and those under 50 cm⁻¹ raised to that, which understates the entropy of what is loosely bound.", "°C": [200, 300, 400], "forward": {"rev-vdW-DF2_zero_point_change_to_the_top_eV": -0.08, "rev-vdW-DF2_prefactor_over_the_top_at_300_°C_per_s": "2.8e+12", "log10_rate_constant_per_s": {"rev-vdW-DF2": [-0.8, 1.6, 3.2], "r²SCAN+rVV10": [-1.1, 1.3, 3.0], "optB88-vdW": [-1.1, 1.3, 3.0], "RPBE": [-3.6, -0.8, 1.2], "range": [2.8, 2.4, 2.0], "range_without_RPBE": [0.3, 0.3, 0.2]}}, "backward": {"rev-vdW-DF2_zero_point_change_to_the_top_eV": -0.18, "rev-vdW-DF2_prefactor_over_the_top_at_300_°C_per_s": "7.2e+11", "log10_rate_constant_per_s": {"rev-vdW-DF2": [-1.4, 0.9, 2.6], "r²SCAN+rVV10": [-0.8, 1.4, 3.0], "optB88-vdW": [-2.4, 0.2, 1.9], "RPBE": [-2.3, 0.2, 2.0], "range": [1.6, 1.2, 1.1], "range_without_RPBE": [1.6, 1.2, 1.1]}}}, "in_rev-vdW-DF2": {"apart": {"Zn(C2H5)*": "Zn to 3 Ru", "H*": "H to 3 Ru", "Zn*": "Zn to 3 Ru", "C2H6*": "no bond to the slab"}, "along_the_path": {"before": {"eV_against_the_top_on_the_structures_mesh": -1.3, "parting_Zn1–C2_Å": 1.97, "forming_C2–H9_Å": 3.87, "bonded": "Zn to 3 Ru; H to 3 Ru"}, "top": {"eV_against_the_top_on_the_structures_mesh": 0.0, "parting_Zn1–C2_Å": 2.2, "forming_C2–H9_Å": 1.63, "bonded": "Zn to 3 Ru; H to 1 Ru"}, "after": {"eV_against_the_top_on_the_structures_mesh": -1.39, "parting_Zn1–C2_Å": 4.58, "forming_C2–H9_Å": 1.11, "bonded": "Zn to 3 Ru"}}, "at_the_top": {"bonds_to_the_slab_Å": {"Zn1–Ru(s)": [2.51, 2.6, 2.71], "H9–Ru(s)": [1.87]}, "own_bonds_Å": {"Zn1–C2": 2.2, "C2–H3": 1.11, "C2–H4": 1.1, "C2–C5": 1.51, "C5–H6": 1.1, "C5–H7": 1.12, "C5–H8": 1.1, "Zn1–H9": 1.83}, "bader_charge_e": 0.23, "bader_charges_e": {"Zn1": 0.41, "C2": -0.23, "H3": 0.02, "H4": 0.04, "C5": 0.02, "H6": 0.01, "H7": -0.01, "H8": 0.02, "H9": -0.03}, "work_function_eV": {"clean": 5.3, "with_it": 4.5}, "d_band_centre_of_the_bonded_atoms_when_clean_eV": -1.46, "largest_move_of_a_slab_atom_Å": 0.07, "wavenumbers_cm-1": "1140i 45 50 70 98 141 159 181 230 329 607 615 829 920 992 1039 1141 1223 1346 1391 1401 1423 2712 2899 2949 3004 3022", "structure_Å": "Zn1 0.00 0.00 2.06; C2 -1.72 -0.02 3.43; H3 -0.93 0.05 4.21; H4 -2.37 0.85 3.55; C5 -2.43 -1.35 3.40; H6 -1.74 -2.20 3.52; H7 -2.97 -1.49 2.44; H8 -3.20 -1.42 4.18; H9 -1.78 0.40 1.86; Ru(s) 1.31 0.60 0.00; Ru(s) -0.05 -1.77 0.01; Ru(s) -1.49 0.62 0.02"}}, "run_times": ["a search for a fragment's poses with the learned potential PET-MAD (72 atoms): 352 s on 16 vCPUs (AMD EPYC).", "a search for a step's saddles with the learned potential PET-MAD (73 atoms): 2,435 s on 16 vCPUs (Intel Xeon).", "rev-vdW-DF2 search for a saddle and its ends in our DFT code, with the learned potential PET-MAD choosing the steps, 2 runs (73 atoms): 997 to 1,361 s each on 16 vCPUs (AMD EPYC, Intel Xeon).", "rev-vdW-DF2 relaxation of a slab in our DFT code (64 atoms): 29 s on 16 vCPUs (AMD EPYC).", "rev-vdW-DF2 single point on a slab in our DFT code, with a search for lower electronic states, 3 runs (64 to 73 atoms): 18 to 319 s each on 16 vCPUs (AMD EPYC).", "r²SCAN+rVV10 single point on a slab in our DFT code, with a search for lower electronic states, 2 runs (64 to 73 atoms): 115 to 444 s each on 16 vCPUs (AMD EPYC, Intel Xeon).", "optB88-vdW single point on a slab in our DFT code, with a search for lower electronic states, 2 runs (64 to 73 atoms): 35 to 64 s each on 16 vCPUs (AMD EPYC).", "RPBE single point on a slab in our DFT code, with a search for lower electronic states, 2 runs (64 to 73 atoms): 31 to 103 s each on 16 vCPUs (AMD EPYC, Intel Xeon).", "searches for saddles and their ends with a learned potential, and not DFT (73 atoms): 27 s on one shared H100.", "rev-vdW-DF2 force constants of an adsorbate by finite differences in our DFT code, 2 runs (73 atoms): 527 to 908 s each on 16 vCPUs (AMD EPYC, Intel Xeon)."]}